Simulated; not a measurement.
{"formula": "K4Au2SbP", "space_group": "Amm2", "property": "spin–orbit splittings at the band edges", "method": {"name": "r²SCAN with spin–orbit coupling", "program": "dft", "known_error": "In our tests on 11 semiconductors with no atom heavier than tellurium, r²SCAN's split-off energies were typically 5% under the measured ones (in Carrier and Wei, arXiv:cond-mat/0403409), while its gaps are usually too narrow, and its spin splittings have had only one test against measurement (Sakano et al., arXiv:1205.3005)."}, "notes": ["The bands, and so the gap, were made self-consistent with spin–orbit coupling, with no atom moved.", "Coordinates of k are in the reciprocal axes of the conventional cell.", "The remaining notes are on the crystal's structure and ground state.", "Without spin–orbit coupling, a narrow gap in r²SCAN+rVV10 of a compound of Sb, Te, Hg or Tl can be too wide as well as too narrow."], "values": {"r²SCAN_gap_without_the_coupling_eV": 1.21, "r²SCAN_gap_with_the_coupling_eV": 1.11, "valence_top_at": "zone-boundary point k = (0, 1, 0)", "conduction_bottom_at": "near k = (0.01, 0, 0)", "valence_spin_splitting_meV": 0, "valence_spin_splitting_coefficient_α_eV_Å": "under 0.05", "conduction_spin_splitting_meV": 7, "conduction_spin_splitting_coefficient_α_eV_Å": 0.35}, "structure": {"cell": {"a": 6.347, "b": 10.052, "c": 7.595}, "sites": [["K", "4d", 0, 0.1654, 0], ["K", "4e", 0.5, 0.1764, 0.3121], ["Au", "4c", 0.2657, 0, 0.6799], ["Sb", "2a", 0, 0, 0.4089], ["P", "2b", 0.5, 0, 0.9266]], "relaxed_in": "r²SCAN+rVV10", "starting_structure": "a calculated one from the Open Quantum Materials Database"}, "ground_state": {"method": "r²SCAN+rVV10", "program": "dft", "energy_above_hull_meV_per_atom": 7, "magnetic_order": "none"}, "notes_on_the_results": {"notes": ["Without the coupling, neither edge is a threefold level that lies clear of the other bands, so no split-off energy is given.", "Spins at the valence edge: the band's two branches lie within 1 meV of each other. Near the zone-boundary point k = (0, 1, 0) they have no splitting that is linear in k, or one with a coefficient under 0.05 eV Å. The fit gives about 0.026, which is too small to be resolved here.", "Spins at the conduction edge: the band's two branches lie 7.2 meV apart. The edge lies 0.010 Å⁻¹ from Γ, where time reversal makes them meet, and 1.2 meV lower than the band there. Near Γ they part by 2αk, with a linear coefficient α of 0.35 eV Å along [1 0 0], 0.06 along [0 1 0], and next to nothing at right angles to both. The spins keep mostly to one axis, along [0 1 0]. Their component along it makes up 96% of their squared length, with each direction of k weighted by its splitting squared. Rashba's pattern makes up 31% of the spins' squared length, with the same weights."]}, "run_times": {"this_property": ["r²SCAN single point, 2 runs (8 atoms): 7 s (36 k-points) and 22 s (150 k-points) on 4 vCPUs (Intel Xeon).", "r²SCAN single point with band energies, 2 runs (8 atoms, 36 k-points): 9 s (bands at 8 k-points) and 37 s (bands at 70 k-points) on 4 vCPUs (Intel Xeon).", "r²SCAN+SOC single point with band energies (8 atoms, 36 k-points, with a search for the band edges over many further k-points): 16 s on 16 vCPUs (AMD EPYC).", "Together these used 9.3 vCPU-minutes."]}}